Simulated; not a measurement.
{"formula": "CuCr4O12", "space_group": "C2", "property": "electric field gradients and quadrupole couplings", "method": {"name": "r²SCAN+U (U = 3 eV on Cu and 1 eV on Cr)", "program": "dft", "known_error": "In our tests on 74 crystals, none a known magnet or with a U, 83 quadrupole couplings lay typically 10% from the measured ones, but small ones can be far off, and in four salts with nearly degenerate d orbitals Fe's Mössbauer splittings were mostly 1.6 to 3 times too large."}, "notes": ["The gradients are for atoms at rest. Vzz is the tensor's principal value of largest size. A coupling is the size of eQVzz/h, for the isotope's tabulated quadrupole moment Q (Stone, IAEA, INDC(NDS)-0833, 2021). A site's number counts its element's sites in the structure's order.", "The gradients are those of the magnetic state, whose order, uneven filling of the orbitals or slight distortion can give a site a gradient or an asymmetry that the structure's symmetry forbids. Where it makes a site's atoms differ, the largest is given. An NQR line leaves out the hyperfine field of that order, which would split it.", "The remaining notes are on the crystal's structure and ground state.", "r²SCAN+U can choose the wrong magnetic order, or give one to a crystal that really has none."], "caution": "Some of these results are doubtful; see the notes after them.", "structure": {"cell": {"a": 9.843, "b": 8.762, "c": 5.66, "beta": 107.18}, "sites": [["Cu", "2a", 0, 0.0063, 0], ["Cr", "4c", 0.2023, 0.4957, 0.4851], ["Cr", "4c", 0.2066, 0.6876, 0.9796], ["O", "4c", 0.1231, 0.1769, 0.9511], ["O", "4c", 0.1298, 0.9914, 0.405], ["O", "4c", 0.1349, 0.583, 0.7008], ["O", "4c", 0.1429, 0.8601, 0.9515], ["O", "4c", 0.1462, 0.3266, 0.4507], ["O", "4c", 0.1481, 0.587, 0.2027]], "relaxed_in": "r²SCAN+U (U = 3 eV on Cu and 1 eV on Cr)", "starting_structure": "a calculated one from the Alexandria database"}, "values": {"sites": {"Cu": {"Vzz_1e21_V_per_m2": -13.2, "asymmetry": 0.04, "Vzz_axis": "at 89° to its shortest bond (to O)", "isotope": "63Cu", "quadrupole_coupling_size_MHz": 70.4, "highest_NQR_line_MHz": 35.2}, "Cr1": {"Vzz_1e21_V_per_m2": -2.9, "asymmetry": 0.93, "isotope": "53Cr", "quadrupole_coupling_size_MHz": 10.5, "highest_NQR_line_MHz": 5.97}, "Cr2": {"Vzz_1e21_V_per_m2": 4.58, "asymmetry": 0.75, "isotope": "53Cr", "quadrupole_coupling_size_MHz": 16.6, "highest_NQR_line_MHz": 9.04}, "O1": {"Vzz_1e21_V_per_m2": -5.51, "asymmetry": 0.23, "isotope": "17O", "quadrupole_coupling_size_MHz": 3.41, "highest_NQR_line_MHz": 1.01}, "O2": {"Vzz_1e21_V_per_m2": -6.16, "asymmetry": 0.37, "isotope": "17O", "quadrupole_coupling_size_MHz": 3.81, "highest_NQR_line_MHz": 1.11}, "O3": {"Vzz_1e21_V_per_m2": 5.97, "asymmetry": 0.49, "isotope": "17O", "quadrupole_coupling_size_MHz": 3.7, "highest_NQR_line_MHz": 1.06}, "O4": {"Vzz_1e21_V_per_m2": -6.29, "asymmetry": 0.51, "isotope": "17O", "quadrupole_coupling_size_MHz": 3.89, "highest_NQR_line_MHz": 1.12}, "O5": {"Vzz_1e21_V_per_m2": -4.05, "asymmetry": 0.19, "isotope": "17O", "quadrupole_coupling_size_MHz": 2.51, "highest_NQR_line_MHz": 0.747}, "O6": {"Vzz_1e21_V_per_m2": 6.16, "asymmetry": 0.62, "isotope": "17O", "quadrupole_coupling_size_MHz": 3.81, "highest_NQR_line_MHz": 1.07}}}, "ground_state": {"method": "r²SCAN+U", "program": "dft", "energy_above_hull_meV_per_atom": 106, "magnetic_order": "ferrimagnetic"}, "notes_on_the_results": {"notes": ["By Löwdin's projections, Cu's d orbitals hold 9.31 electrons, and dxy + dx²−y² − (dxz + dyz)/2 − dz² is −0.50, with z along the axis of Vzz. These counts move charge from anions to cations, so they compare only between sites with like neighbours, and to about 0.03 electron. A positive imbalance makes Vzz more positive, but uneven p orbitals, which aren't counted, often outweigh it.", "At Cr1, Cr2, O1, O2, O3, O4, O5 and O6, a coarser mesh of k-points may change the gradient by up to a quarter, or by 0.04 × 10²¹ V/m² where it is small.", "Where the asymmetry is near 1, Vzz's sign and axis say little.", "The remaining notes are on the crystal's structure and ground state.", "The electrons with a U may settle in several states, and this is the lowest that a search found in this cell.", "The crystal comes out as a metal with its U, which suits insulators: a U favours moments, and an order of charges or orbitals that would open a gap can be missed."]}, "run_times": {"this_property": ["r²SCAN+U single point with electric field gradients, 2 runs (17 atoms, spin-polarised): 2.4 min (384 k-points) and 4.0 min (800 k-points) on 16 vCPUs.", "r²SCAN+U single point (17 atoms, 384 k-points, spin-polarised): 2.0 min on 16 vCPUs (AMD EPYC).", "Together these used 2.2 vCPU-hours."]}}